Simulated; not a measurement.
{"formula": "HgMnIO6", "space_group": "C2", "property": "band gap", "method": {"name": "HSE06, without phonons or spin–orbit coupling", "program": "dft", "known_error": "In our tests on 44 magnetic insulators of 3d metals, HSE06 missed the measured gap, mostly an edge of absorption, by 0.7 eV on average, and was usually too wide."}, "notes": ["Whether the gap is direct is judged in the zone of the magnetic cell, which is twice as large as the crystal's primitive cell and folds its bands.", "HSE06 can hold up moments and open a false gap in a compound that is really a metal, as many with one d electron or a mixed valence are.", "HSE06 with spin–orbit coupling isn't set up here for magnets.", "Spin–orbit coupling, which is left out, may change this gap.", "The remaining notes are on the crystal's structure and ground state.", "Without a U, r²SCAN can turn an insulating oxide or halide with moments into a metal.", "r²SCAN can give a metal moments that are too large, or that the real one lacks, and can choose the wrong order."], "caution": "The crystal's structure or ground state is in some doubt; see the notes after the results.", "values": {"band_gap_eV": 1.27, "gap_type": "indirect", "least_direct_gap_eV": 1.53, "band_gap_with_spin_orbit_eV": null}, "structure": {"cell": {"a": 5.316, "b": 8.752, "c": 4.923, "beta": 89.39}, "sites": [["Hg", "2a", 0, 0, 0], ["Mn", "2b", 0, 0.3296, 0.5], ["I", "2b", 0, 0.6656, 0.5], ["O", "4c", 0.1212, 0.4983, 0.2862], ["O", "4c", 0.1607, 0.8048, 0.2725], ["O", "4c", 0.1934, 0.1771, 0.2985]], "relaxed_in": "r²SCAN", "starting_structure": "a calculated one from the Alexandria database"}, "ground_state": {"method": "r²SCAN", "program": "dft", "energy_above_hull_meV_per_atom": 87, "band_gap_eV": 0.0, "band_gap_with_spin_orbit_eV": 0.0, "magnetic_order": "antiferromagnetic", "kind_of_order_is_decided_in_this_method": false}, "notes_on_the_results": {"notes": ["The structure was relaxed as a metal's, since r²SCAN leaves it no gap.", "The remaining notes are on the crystal's structure and ground state.", "The magnetic order is undecided, since the lowest states are too close to rank with confidence."]}, "run_times": {"this_property": ["HSE06 single point with band energies (18 atoms, 80 k-points, bands at 5 k-points, spin-polarised): 2.1 min on 16 vCPUs (AMD EPYC)."]}}